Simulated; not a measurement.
{"formula": "MnS2", "space_group": "Pa-3", "property": "magnetic ground state among collinear orders", "method": {"name": "r²SCAN", "program": "dft", "known_error": "On insulators without a U in our tests, it told rightly whether a magnet has a net moment or is an antiferromagnet in 124 of 135, missed measured ordered moments by 0.4 μB on average, and gave an order to 9 of 22 that really have none. Its competing phases and elements may have used one too. Put on one zero, their energies agreed within 0.13 meV per atom in nine of ten, but about one magnetic run in fifty ended in another state."}, "notes": ["The moments are spins alone, and a site's is that within a sphere whose radius is about 0.4 of its atom's shortest bond.", "A real form can lie above another if it is made at high pressure or temperature. DFT can also misrank two forms, as r²SCAN puts rutile above anatase, and hcp Co above bcc."], "caution": "Some of these results are doubtful; see the notes after them.", "values": {"magnetic_order": "antiferromagnetic", "kind_of_order_is_decided_in_this_method": true, "net_moment_μB_per_formula_unit": 0.0, "site_moments_μB": {"Mn": [4.28, -4.28]}, "list_of_orders": [{"order": "the ground state's order (spins opposed in 2/3 of the Mn–Mn pairs at 4.32 Å and 1/3 at 6.11 Å)", "energy_meV_per_magnetic_atom": -106}, {"order": "spins opposed in 2/3 of the Mn–Mn pairs at 4.32 Å and none at 6.11 Å", "energy_meV_per_magnetic_atom": -102}, {"order": "spins opposed in half of the Mn–Mn pairs at 4.32 Å and all at 6.11 Å", "energy_meV_per_magnetic_atom": -90}, {"order": "spins opposed in half of the Mn–Mn pairs at 4.32 Å and 2/3 at 6.11 Å", "energy_meV_per_magnetic_atom": -87}, {"order": "parallel spins", "energy_meV_per_magnetic_atom": 0}]}, "structure": {"cell": {"a": 6.056}, "sites": [["Mn", "4a", 0, 0, 0], ["S", "8c", 0.4004, 0.4004, 0.4004]], "relaxed_in": "r²SCAN", "starting_structure": "a measured one from the Crystallography Open Database"}, "ground_state": {"method": "r²SCAN", "program": "dft", "energy_above_hull_meV_per_atom": 64}, "notes_on_the_results": {"notes": ["By their coarse meshes of k-points, the list's energies can be several meV off.", "The crystal lies 64 meV per atom above another structure of this formula, one built by analogy with a form of VS₂, in space group P-3m1.", "Spins are opposed in 2/3 of the Mn–Mn pairs at 4.28 Å and in 1/3 at 6.06 Å.", "This is the lowest state found from seven collinear starts. The list's distances and energies, per Mn, are from rougher runs with fewer k-points, on the structure relaxed from parallel spins. With the two compared states relaxed and with the full k-points, this state lies 115 meV per Mn below parallel spins. The list leaves out further states, from −76 up.", "In its magnetic order, a distortion shifts atoms by up to 0.02 Å, which is averaged out in the structure that is given. Before that averaging, Mn has 6 S (2 at 2.55, 3 at 2.58 and 1 at 2.59 Å).", "Without a U, the gap in r²SCAN of a compound with moments on an open d shell can be several times too narrow."]}}